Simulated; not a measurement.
{"formula": "Mg2Au2Bi", "space_group": "P4/mbm", "property": "plasma frequency and Fermi velocity", "method": {"name": "r²SCAN", "program": "The DFT code and BoltzTraP2 26.3.1", "known_error": "In our tests on 28 metals, its plasma frequencies missed the measured ones by 13% in the median and were mostly too high, most of all in the magnets Fe and FeSn, at 1.7 and 2.6 times the measured."}, "notes": ["BoltzTraP2 interpolated the bands from 665 irreducible k-points. The sums over the Fermi surface are at 300 K, without spin–orbit coupling. The plasma frequency is Drude's, unscreened. All electrons are taken to have one mean free path λ, which isn't calculated. Correlations that make electrons heavier are left out."], "values": {"plasma_frequency_eV": 6.85, "rms_fermi_velocity_1e5_m_per_s": 10.6, "resistivity_times_mean_free_path_1e-16_ohm_m2": 12.2, "lowest_plasma_frequency_eV": 6.01, "highest_plasma_frequency_eV": 8.28, "resistivity_times_mean_free_path_along_best_axis_1e-16_ohm_m2": 9.0, "resistivity_times_mean_free_path_along_worst_axis_1e-16_ohm_m2": 14.8}, "structure": {"cell": {"a": 7.868, "c": 3.332}, "sites": [["Mg", "4g", 0.1604, 0.6604, 0], ["Au", "4h", 0.3696, 0.8696, 0.5], ["Bi", "2b", 0, 0, 0.5]], "relaxed_in": "r²SCAN", "starting_structure": "a calculated one from the Alexandria database"}, "ground_state": {"method": "r²SCAN", "program": "dft", "energy_above_hull_meV_per_atom": 88, "magnetic_order": "none"}, "notes_on_the_results": {"notes": ["The plasma frequency is 6.01 eV in the ab plane and 8.28 along c, with a root mean square of 6.85. On their own k-mesh, these sums have 0.33 states per eV and atom at the Fermi level.", "The resistivity times λ is 14.8 × 10⁻¹⁶ Ω m² in the ab plane and 9.00 along c, with a harmonic mean of 12.2."]}, "run_times": {"this_property": ["r²SCAN single point with band energies (10 atoms, 216 k-points, bands at 48 k-points): 13 s on 4 vCPUs (AMD EPYC).", "r²SCAN single point with band energies, 6 runs (10 atoms, 216 k-points): from 10 s (bands at 270 k-points) to 29 s (bands at 320 k-points) on 16 vCPUs (AMD EPYC), summing to 1.8 min.", "BoltzTraP2, band interpolation and Boltzmann transport, 4 runs (10 atoms): from 11 s (6 bands, 48 irreducible k-points) to 21 s (7 bands, 665 irreducible k-points) on 4 vCPUs (AMD EPYC), summing to 57 s.", "Together these used 33 vCPU-minutes."]}}